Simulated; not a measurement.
{"formula": "La2ScAlS6", "space_group": "P2_1/c", "property": "elastic stiffness", "method": {"name": "r²SCAN, from the stresses under strains of about 1% with the atoms relaxed, at 0 K", "program": "dft", "known_error": "In our tests of r²SCAN on semiconductors and insulators without moments, the bulk modulus was typically 6% from the measured one (167 crystals), and the shear modulus 4%, mostly too high (57)."}, "notes": ["The constants are the independent ones, in Voigt's notation, with x along a and y in the plane of a and b.", "The first three moduli are a polycrystal's, as Hill's means of Reuss's and Voigt's bounds, and they give the sound speeds and the Debye temperature. The hydrostatic bulk modulus is a single crystal's, in the limit of zero pressure. The minimum conductivity is Cahill's estimate of what vibrations alone would carry in the same solid fully disordered, at high temperature, and isn't the crystal's.", "An elastically stable crystal can still have unstable vibrations.", "The remaining notes are on the crystal's structure and ground state.", "The gap in r²SCAN is typically 20 to 30% too narrow, by our tests."], "values": {"bulk_modulus_GPa": 83.2, "shear_modulus_GPa": 38.9, "young_modulus_GPa": 101, "poisson_ratio": 0.3, "elastically_stable": true, "elastic_constants_GPa": {"C11": 111, "C12": 65.3, "C13": 56.9, "C22": 132, "C23": 61.7, "C33": 142, "C44": 54.5, "C55": 39.0, "C66": 39.3, "C15": 3.1, "C25": 1.9, "C35": -6.3, "C46": 3.4}, "density_g_per_cm3": 4.14, "hydrostatic_bulk_modulus_GPa": 82.8, "bulk_modulus_bounds_GPa": [82.8, 83.7], "shear_modulus_bounds_GPa": [37.8, 40.0], "universal_anisotropy_index": 0.3, "bulk_over_shear_modulus": 2.14, "young_moduli_along_x_y_z_GPa": [72.6, 86.7, 102], "linear_compressibilities_along_x_y_z_per_TPa": [5.23, 3.35, 3.5], "longitudinal_sound_speed_km_per_s": 5.71, "transverse_sound_speed_km_per_s": 3.07, "mean_sound_speed_km_per_s": 3.42, "debye_temperature_K": 365, "minimum_lattice_thermal_conductivity_W_per_m_K": 0.85}, "structure": {"cell": {"a": 6.523, "b": 7.056, "c": 11.451, "beta": 124.4}, "sites": [["La", "4e", 0.282, 0.0912, 0.752], ["Sc", "2a", 0, 0, 0], ["Al", "2d", 0.5, 0, 0.5], ["S", "4e", 0.1547, 0.0204, 0.2585], ["S", "4e", 0.2449, 0.6839, 0.0508], ["S", "4e", 0.3709, 0.1977, 0.052]], "relaxed_in": "r²SCAN", "starting_structure": "a calculated one from the Alexandria database"}, "ground_state": {"method": "r²SCAN", "program": "dft", "energy_above_hull_meV_per_atom": 28, "magnetic_order": "none"}, "run_times": {"this_property": ["r²SCAN relaxation in a fixed cell for the elastic constants, 9 runs (20 atoms, 54 k-points): from 10 s (1 step) to 35 s (5 steps) on 16 vCPUs (AMD EPYC), summing to 3.6 min."]}}